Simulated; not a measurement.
{"formula": "BaCuZn", "space_group": "P-6m2", "property": "orbital make-up of the electronic states", "method": {"name": "r²SCAN, with Löwdin's projections of the states", "program": "our DFT code", "known_error": "In our tests on 61 crystals, our DFT code and VASP agreed within 0.05 eV on a centre and 1 point on a share nine times in ten, but another choice of orbitals often changes a share by 10 to 60% of itself, and typically moves a centre by 0.1 eV, or by 0.3 for an early metal's d and 0.7 for a metal's p."}, "notes": ["Our DFT code projects the states on free atoms' orbitals, made orthogonal by Löwdin's method, and our own script averages over energy, so counts and shares are approximate.", "A shell's centre is the mean energy of the middle 80% of its filled states, over all its element's atoms, and its marks are the means around their 10% and 90% points. Its count includes its share of the bonds, so a formally empty shell has one too.", "In our tests against measurement (in arXiv:1505.05245 and arXiv:2007.11150), r²SCAN put the d states of Zn and Cd 1.6 to 3.2 eV too high.", "Energies are from the Fermi level, and states are counted down to −12 eV, or −17 for Ba 5p and Zn 3d. A shell may have gaps between its marks, so its centre is a mean and needn't be a level. Weight in a distant band can pull a mark far out, and the centre too.", "Densities of states are of both spins, and are converged to about 5%, except beside narrow peaks and in dips. Those at the Fermi level are averaged over about 0.1 eV, so beside a steep edge they take in its tail.", "The empty d shell of Ba is projected on for the shares, and not for the counts.", "The d shell of Ba is wide enough to take in part of the neighbours' states, so its weight at the Fermi level can be too high.", "These states are calculated without spin–orbit coupling, which would split Ba 5p."], "caution": "Some of these results are doubtful; see the notes after them.", "values": {"filled_shells": {"Ba 5p": {"electrons_per_atom": 6.0, "centre_eV": -13.93, "lower_mark_eV": -14.1, "upper_mark_eV": -13.8}, "Cu 3d": {"electrons_per_atom": 9.9, "centre_eV": -2.91, "lower_mark_eV": -3.2, "upper_mark_eV": -2.6}, "Zn 3d": {"electrons_per_atom": 10.0, "centre_eV": -7.45, "lower_mark_eV": -7.5, "upper_mark_eV": -7.4}}, "states_at_the_fermi_level_per_eV_per_atom": 0.64, "mean_states_per_eV_per_atom_in_ranges_from_the_fermi_level": {"−1.5 to 0 eV": 0.39, "−0.3 to 0 eV": 0.71, "0 to 0.3 eV": 0.63, "0 to 1.5 eV": 0.89}, "shares_at_the_fermi_level_percent": {"Ba 5d": 49, "Cu 3d": 3, "the rest": 47}, "states_at_the_fermi_level_per_eV_per_atom_of_its_element": {"Ba 5d": 0.95, "Cu 3d": 0.061, "Zn 3d": 0.005}}, "structure": {"cell": {"a": 4.46, "c": 4.589}, "sites": [["Ba", "1a", 0, 0, 0], ["Cu", "1d", "1/3", "2/3", 0.5], ["Zn", "1f", "2/3", "1/3", 0.5]], "relaxed_in": "r²SCAN", "starting_structure": "a calculated one from the Alexandria database"}, "ground_state": {"method": "r²SCAN", "program": "our DFT code", "energy_above_hull_meV_per_atom": 56, "magnetic_order": "none"}, "notes_on_the_results": {"notes": ["Within 1.5 eV of the Fermi level the density of states, per eV and atom and averaged over about 0.1 eV, is highest (1.42) at +0.80 eV. It stays above half of that from +0.33 to +1.28 eV. Within 1.5 eV of the Fermi level it is lowest (0.20) at −0.80 eV.", "The rest of the states lies in shells that aren't named, such as most elements' outer s, or in no orbital, as between the atoms. At the Fermi level it is so large that the named shells are a poor description. Most metals' empty p shells aren't projected on, so their neighbours' counts and shares take in part of that weight."]}, "run_times": {"this_property": ["Our DFT code, r²SCAN single point with density of states, 2 runs (3 atoms, 648 k-points, 4,046-point k-mesh for the density of states): 27 to 28 s each on 4 vCPUs (AMD EPYC).", "Of these, the runs added for the analysis of the shells (methods run: r²SCAN) used 1.8 vCPU-minutes.", "Of these, the runs added for the analysis of the Fermi level (methods run: r²SCAN) used 1.9 vCPU-minutes.", "A calculation may also rest on runs that weren't added for it."]}}